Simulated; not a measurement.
{"formula": "K3U2NpO9", "space_group": "P-3m1", "property": "Bader charges", "method": {"name": "r²SCAN+U (U = 1 eV on uranium and 1 eV on Np), with Bader's analysis of the density", "program": "our DFT code", "known_error": "In our tests on over 100 crystals, our DFT code's and VASP's mean charges of an element differed by 0.01 e in the median, and by about 0.3 e at most, in perchlorates, where our DFT code's match a calculation with all the electrons."}, "notes": ["A Bader charge is not an oxidation state: in a salt it's usually smaller, and in an alloy it also counts how the atoms share the space.", "Our own script averages the atoms' charges, and gives any maximum of the density on a bond between two like atoms of a non-metal or metalloid to those atoms.", "The values leave out spin–orbit coupling.", "The remaining notes are on the crystal's structure and ground state.", "The ground state's moments on uranium and neptunium are the spins alone, without the orbital moments that spin–orbit coupling brings. The real moments on uranium and neptunium, and their order, may be quite different, or they may vanish.", "In our tests on UO₂, CeO₂ and CeF₃, the gap in r²SCAN+U was about 1 to 3 eV too narrow (against the measured gaps in Chen and Kaltsoyannis, J. Phys. Chem. C 126, 11426, 2022; Lukens et al., Chemical Science, 2023; and Itoh et al., Journal of Luminescence, 2009).", "With spin–orbit coupling a gap in r²SCAN+U is usually too narrow, so it needn't be nearer the real one than the gap without.", "r²SCAN+U can choose the wrong magnetic order, or give one to a crystal that really has none."], "structure": {"cell": {"a": 6.071, "c": 7.47}, "sites": [["K", "1a", 0, 0, 0], ["K", "2d", "1/3", "2/3", 0.3333], ["U", "2d", "1/3", "2/3", 0.8329], ["Np", "1b", 0, 0, 0.5], ["O", "3e", 0.5, 0, 0], ["O", "6i", 0.1657, 0.8343, 0.6673]], "relaxed_in": "r²SCAN+U (U = 1 eV on uranium and 1 eV on Np)", "starting_structure": "a calculated one from the Alexandria database"}, "values": {"mean_charges_e": {"K": 0.85, "U": 2.84, "Np": 2.72, "O": -1.22}, "mean_basin_volumes_Å3": {"K": 18.4, "U": 15.3, "Np": 15.0, "O": 15.3}}, "ground_state": {"method": "r²SCAN+U", "program": "our DFT code", "energy_above_hull_meV_per_atom": 15, "magnetic_order": "antiferromagnetic"}, "run_times": {"this_property": ["Our DFT code, r²SCAN+U single point with Bader charges (30 atoms, 72 k-points, spin-polarised): 58 s on 16 vCPUs (Intel Xeon)."]}}